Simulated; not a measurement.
{"formula": "TiIr6Zn5", "space_group": "Immm", "property": "optical response and colour of a metal", "method": {"name": "r²SCAN", "program": "dft", "known_error": "In our tests on 21 metals, its reflectance near 633 nm missed the measured one by 4 percentage points in the median, but by 19 to 28 in copper, TiN and AuAl₂, and in an earlier test by 38 in VN."}, "notes": ["The spectrum is that of independent particles, without local fields or spin–orbit coupling. The free electrons' damping isn't calculated, but taken as 0.1 eV. The transitions between bands are smeared by 0.1 eV, and their lifetimes, which would smooth peaks and dips, are left out.", "A reflectance is a flat surface's at normal incidence, and the colour is that of its mirror reflection in daylight. They and ε are means over polarisations. The film is free-standing and has that mean ε, and the sunlight is AM1.5G. The sphere is far smaller than the wavelength, and a value for a range is a mean over photon energy. The dip is the lowest clear local minimum from 390 to 750 nm, and its place is only rough.", "The lowest plasmon is taken as the first energy at which ε₁ rises through zero with an ε₂ under 2, or under 5 if that zero is sharp. The strongest peak of energy loss can lie far higher. Over 8 eV ε₁ often grazes zero, so the plasmon can be many eV wide, and another zero could have counted. Its energy hasn't been tested against measurement."], "structure": {"cell": {"a": 4.263, "b": 6.035, "c": 12.769}, "sites": [["Ti", "2a", 0, 0, 0], ["Ir", "4h", 0, 0.2446, 0.5], ["Ir", "8l", 0, 0.2527, 0.1671], ["Zn", "2d", 0.5, 0, 0.5], ["Zn", "4i", 0, 0, 0.3312], ["Zn", "4j", 0.5, 0, 0.1633]], "relaxed_in": "r²SCAN", "starting_structure": "a calculated one from the Alexandria database"}, "values": {"unscreened_plasma_energy_of_free_electrons_eV": 5.06, "least_unscreened_plasma_energy_over_polarisations_eV": 4.26, "polarisation_of_plasmon_and_onset": "along a", "lowest_plasmon_eV": 19.97, "interband_onset_eV": null, "reflectance_percent": {"450 nm": 51, "550 nm": 48, "633 nm": 48, "650 nm": 49}, "permittivity_at_633_nm": {"ε1": 4.2, "ε2": 18}, "dip_in_reflectance": {"wavelength_nm": 740, "reflectance_percent": 48}, "interband_ε2": {"0.5 eV": 87, "0.75 eV": 44, "1 eV": 23, "1.25 eV": 16, "1.5 eV": 14, "2 eV": 18, "3 eV": 19, "5 eV": 7.2}, "colour_CIELAB": {"L*": 75, "a*": 1, "b*": -3, "C*": 3}, "sunlight_absorbed_by_an_opaque_piece_percent": 41, "daylight_through_a_10_nm_film_percent": 24, "width_of_hyperbolic_range_eV": 0.0, "absorption_of_a_small_sphere_in_water_um2_per_um3": {"400 to 700 nm": 12, "700 to 1350 nm": 7.1}, "mean_interband_ε2_from_800_to_2500_nm": 32}, "ground_state": {"method": "r²SCAN", "program": "dft", "energy_above_hull_meV_per_atom": 39, "magnetic_order": "none"}, "notes_on_the_results": {"notes": ["The free electrons' plasma energy is 5.06 eV (5.5 along a, 5.3 along b and 4.3 along c). The plasmon is given for light polarised along a, where the crystal conducts best. That polarisation's ε₁ first rises through zero at 1.62 eV, but with an ε₂ of 14 that is too damped to count as a plasmon. The lowest zero that is sharp, or has little loss, is the plasmon at 19.97 eV.", "Up to 8 eV, the mean ε₂ of the transitions between bands has a local peak of 20 at 2.6 eV. For light polarised along a, the ε₂ of the transitions between bands is already over 1 at 0.3 eV, the lowest energy that is looked at, so no onset is given. A clear window, in which it stays under 1 just above the plasmon, is looked for only where the plasmon lies under 5 eV.", "At 633 nm, depending on the polarisation, it reflects 48% along a, 46% along b and 51% along c, a contrast of 5 points.", "The absorption of a small sphere of it in water has no strong, clear peak between 0.5 and 5 eV, but rises to 71 μm² per μm³ by 5 eV. The sphere's plasmon needs ε₁ near −3.5 and a small ε₂.", "From 7.13 eV to 7.74 eV, ε₁ is negative for one polarisation and positive for another, and that is the widest of several such stretches. But to count as hyperbolic it has to be larger in size than ε₂ in both, and no such range is 0.05 eV wide. Within that stretch it comes nearest at 7.36 eV, where ε is 0.19 + 5.6i along a, −0.21 + 5.7i along b and −0.20 + 5.7i along c."]}, "run_times": {"this_property": ["r²SCAN single point with independent-particle optics (12 atoms, 360 k-points, 180-point k-mesh for the optics, 176 bands, k·p interpolation between the k-points): 5.5 min on 4 vCPUs (Intel Xeon)."]}}